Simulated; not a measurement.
{"material": "amorphous SiO₂/largely crystalline HfO₂ with an oxide layer of 50% Lu and 50% Sr", "family": "dipole layers between amorphous silica and largely crystalline hafnia", "design": {"dopant": "Sr", "codopant": "Lu", "share": 50}, "added_cations_1e14_per_cm2": {"Lu": 3.63, "Sr": 3.63}, "method": "Learned potentials made this structure. NEP89 quenched the two films, and PET-MAD relaxed them, and then, with every mass set to 25 u, melted the middle of the stack at 5000 K, held it at 3200 K for 4.5 ps, cooled it to 1400 K in 9 ps and then to 100 K, and relaxed it. r²SCAN at 500 eV (PAW, Γ point, dipole correction) then relaxed it for up to 12 steps, towards 0.12 eV/Å. Atoms tagged 0 stayed where the potentials put them, and those tagged 2 moved as one body. The undoped stacks' and crystalline oxides' values were calculated beforehand in the DFT code, with the same PAW files. A threshold shift is the vacuum step of a blank, which is the same stack with a layer of HfO₂, less this stack's.", "check_against_measurements": "This method missed its check: for six elements, differences between mean shifts were 0.32 V off, where 0.25 was allowed and predicting no change gives 0.44. That supports a large change's direction, and not its size. The other quantities are unchecked. No measured shift was compared for Lu. Measured with Sr alone, in other stacks: the most negative of five caps of unknown dose (Kirsch et al., Applied Physics Letters, 2008), whose shifts were 0.25 to 0.6 V in size (Sivasubramani et al., VLSI Symposium 2007).", "limits": "There is no silicon channel, gate metal or fixed charge, and the layer was put at the interface by hand. The potentials have no explicit long-range electrostatics. PET-MAD's energies favour large dipoles more than r²SCAN's do, so it probably exaggerates differences between layers. The slab's free faces can set its gap. The melt's height is fixed by an assumed volume for each oxide, which the added thickness mostly repeats.", "note": "This is one small glass. Its step scatters from glass to glass by 0.6 to 1.2 V, depending on the layer, so only the mean of many is a prediction. A state's shares are as the DFT code divides it among the atoms, and another division would give other shares.", "zero_of_the_shifts": "The blank only adds HfO₂ to HfO₂, which should shift nothing, yet its vacuum step lies 0.26 ± 0.05 V from that of the stack with no layer, for an unknown cause. So the zero of these shifts is unsure by about that much, and those from the blank were mostly more negative than the measured ones.", "threshold_shift_of_all_cells_V": {"mean": -0.801, "standard_error": 0.08, "cells": 128, "mean_from_the_stack_with_no_layer": -0.537}, "r2SCAN": {"vacuum_step_hafnia_less_silica_eV": -0.138, "slab_gap_eV": 4.176, "highest_filled_state_shares": {"O": 0.94, "Si": 0.0, "Hf": 0.05, "Lu": 0.01, "Sr": 0.0}, "lowest_empty_state_shares": {"O": 0.47, "Si": 0.03, "Hf": 0.49, "Lu": 0.01, "Sr": 0.01}, "threshold_shift_V": -1.407, "largest_force_left_eV_per_angstrom": 0.12, "dopants": {"Lu": {"effective_coordination_number": 5.07, "oxygen_bond_angstrom": 2.18, "share_of_its_oxygens_on_Si": 0.61, "share_of_its_oxygens_on_Hf": 0.56}, "Sr": {"effective_coordination_number": 5.22, "oxygen_bond_angstrom": 2.541, "share_of_its_oxygens_on_Si": 0.89, "share_of_its_oxygens_on_Hf": 0.17}}, "Si_O_Si_bridges": 38, "oxygens_on_one_Si": 20, "O_O_bonds": 0}, "structure_from_the_learned_potentials": {"cell_angstrom": [10.5, 10.5, 29.0], "elements": "O Si Si Si O O O Si O O O O O O O Si O O Si Si O O Si O O Si O O Si O Si O Si O Si O O O Si O O O O O Si Si O O O Si O O O O Si O O Si O O O O O Si O Si O Si Si Si O O O O O Hf O Hf O O Hf Hf Hf Hf Hf O O O Hf O O O O Hf O Hf O O O O O O O O O O O O O Hf O Hf Hf O Hf Hf O O O O Hf Hf O O O Hf O O Hf O Hf Hf Hf O O O Hf O O O O Hf O O O O Lu Sr O Lu O O O O Lu Sr O O Sr Lu Sr O", "tags": "111010100110101011000100100011101000011111101111011010101000010100111010111121111111212121222221221212221222122122211111211122211122221122122121111111111111111111", "positions_angstrom": [[1.333, 8.658, 12.297], [4.532, 9.004, 14.315], [3.758, 7.194, 16.762], [6.634, 8.382, 7.42], [4.66, 3.119, 11.109], [3.826, 2.789, 8.735], [6.689, 4.74, 11.388], [9.465, 2.589, 8.188], [0.504, 2.255, 7.724], [7.049, 9.202, 11.552], [1.093, 5.059, 12.744], [0.215, 10.23, 7.681], [4.671, 9.343, 10.311], [9.564, 5.928, 6.0], [2.933, 0.527, 17.438], [0.152, 10.073, 6.046], [0.078, 2.847, 11.669], [0.153, 6.782, 14.535], [8.408, 1.641, 5.751], [4.251, 2.934, 7.195], [5.741, 6.997, 7.422], [5.054, 3.307, 15.891], [5.97, 5.375, 7.343], [7.142, 5.053, 6.279], [8.262, 6.233, 9.836], [5.689, 0.572, 6.013], [8.088, 7.968, 6.877], [10.138, 7.206, 8.311], [10.399, 1.485, 10.787], [3.899, 5.414, 9.807], [6.784, 5.676, 10.103], [8.391, 1.663, 7.386], [3.646, 3.893, 10.054], [6.766, 9.087, 8.862], [2.854, 0.858, 6.059], [1.548, 0.157, 5.387], [4.211, 0.313, 5.343], [1.202, 0.977, 9.908], [9.792, 6.703, 9.835], [9.287, 8.787, 13.283], [5.947, 7.038, 10.472], [6.889, 1.984, 11.585], [2.153, 3.682, 10.633], [4.683, 4.481, 6.896], [10.267, 8.992, 12.033], [0.305, 3.018, 15.74], [6.055, 9.553, 14.379], [9.294, 2.029, 9.693], [3.076, 2.492, 6.134], [10.266, 5.414, 13.729], [0.213, 5.417, 10.297], [6.43, 4.784, 8.779], [9.945, 8.035, 10.729], [9.149, 4.119, 7.791], [6.143, 8.688, 10.373], [2.651, 0.53, 7.669], [5.926, 8.343, 18.084], [9.586, 7.378, 6.777], [9.504, 0.503, 5.352], [8.792, 3.213, 5.352], [6.974, 1.133, 5.162], [4.146, 7.828, 13.281], [6.045, 9.573, 6.507], [6.416, 3.291, 15.059], [5.433, 1.809, 7.05], [8.686, 4.574, 6.297], [9.989, 0.164, 11.637], [6.1, 3.315, 11.943], [0.833, 4.286, 11.33], [1.196, 0.878, 8.303], [3.256, 9.98, 14.378], [10.424, 8.464, 5.88], [8.381, 10.286, 20.155], [4.734, 6.08, 17.419], [1.738, 10.344, 19.819], [8.455, 4.789, 17.083], [10.041, 1.166, 22.022], [3.173, 1.236, 19.184], [4.812, 2.388, 20.164], [10.011, 4.977, 19.284], [6.697, 9.094, 16.367], [10.127, 2.984, 19.442], [0.528, 6.514, 18.646], [6.642, 9.564, 19.66], [6.541, 4.944, 23.411], [10.179, 4.188, 14.823], [4.792, 8.896, 23.775], [3.376, 3.099, 18.254], [4.792, 7.528, 22.305], [7.498, 2.966, 17.827], [3.036, 3.694, 21.825], [6.541, 6.412, 22.016], [10.044, 3.694, 21.828], [10.04, 4.943, 23.414], [3.039, 1.165, 22.02], [9.713, 8.129, 15.979], [4.788, 3.647, 23.776], [1.293, 8.893, 23.777], [2.84, 6.381, 15.694], [10.04, 6.413, 22.021], [6.975, 0.041, 17.821], [1.293, 3.646, 23.788], [1.29, 0.836, 23.838], [8.291, 0.84, 23.836], [7.562, 7.708, 19.952], [8.287, 6.091, 23.835], [6.548, 3.692, 21.828], [4.792, 0.838, 23.83], [4.508, 10.234, 19.674], [4.791, 2.278, 22.304], [6.548, 8.942, 21.822], [10.209, 9.817, 19.632], [1.29, 7.528, 22.302], [1.29, 6.09, 23.835], [8.291, 7.53, 22.303], [3.228, 4.255, 19.81], [4.633, 7.579, 20.247], [10.03, 3.353, 17.203], [8.304, 2.637, 20.253], [1.529, 2.629, 20.11], [10.041, 10.19, 23.408], [3.065, 8.759, 19.669], [2.18, 5.412, 18.608], [0.934, 9.127, 15.581], [3.042, 6.414, 22.02], [6.543, 10.193, 23.407], [10.043, 8.942, 21.821], [10.138, 8.506, 18.105], [6.568, 3.422, 19.553], [7.722, 7.437, 15.931], [1.29, 2.281, 22.311], [8.293, 2.282, 22.309], [3.04, 10.189, 23.407], [8.296, 3.648, 23.786], [10.085, 1.084, 18.597], [7.371, 5.208, 18.722], [3.04, 4.942, 23.412], [6.544, 1.164, 22.017], [9.922, 6.245, 16.957], [4.792, 6.09, 23.838], [8.294, 8.896, 23.778], [6.03, 6.629, 19.089], [3.04, 8.941, 21.82], [1.252, 7.712, 20.172], [2.82, 7.962, 17.845], [8.556, 9.83, 15.877], [1.922, 0.525, 15.692], [5.555, 1.061, 9.8], [1.908, 2.97, 15.742], [1.947, 7.901, 14.204], [7.322, 1.948, 15.148], [10.377, 1.489, 15.454], [5.086, 4.928, 19.848], [4.615, 8.31, 15.871], [8.529, 1.266, 16.887], [3.281, 7.502, 10.94], [7.342, 4.587, 15.509], [8.982, 5.57, 12.855], [7.879, 0.388, 13.262], [3.422, 4.301, 16.486], [7.329, 7.161, 13.195], [5.916, 3.568, 13.508]]}, "structure_after_r2SCAN": {"cell_angstrom": [10.5, 10.5, 29.0], "elements": "O Si Si Si O O O Si O O O O O O O Si O O Si Si O O Si O O Si O O Si O Si O Si O Si O O O Si O O O O O Si Si O O O Si O O O O Si O O Si O O O O O Si O Si O Si Si Si O O O O O Hf O Hf O O Hf Hf Hf Hf Hf O O O Hf O O O O Hf O Hf O O O O O O O O O O O O O Hf O Hf Hf O Hf Hf O O O O Hf Hf O O O Hf O O Hf O Hf Hf Hf O O O Hf O O O O Hf O O O O Lu Sr O Lu O O O O Lu Sr O O Sr Lu Sr O", "tags": "111010100110101011000100100011101000011111101111011010101000010100111010111121111111212121222221221212221222122122211111211122211122221122122121111111111111111111", "positions_angstrom": [[1.312, 8.653, 12.24], [4.498, 9.08, 14.244], [3.722, 7.267, 16.706], [6.634, 8.382, 7.42], [4.649, 3.158, 11.098], [3.826, 2.789, 8.735], [6.709, 4.738, 11.376], [9.465, 2.589, 8.188], [0.504, 2.255, 7.724], [7.038, 9.244, 11.535], [1.097, 5.08, 12.697], [0.215, 10.23, 7.681], [4.664, 9.318, 10.29], [9.564, 5.928, 6.0], [2.807, 0.665, 17.299], [0.152, 10.073, 6.046], [0.088, 2.85, 11.655], [0.151, 6.803, 14.474], [8.408, 1.641, 5.751], [4.251, 2.934, 7.195], [5.741, 6.997, 7.422], [4.98, 3.321, 15.859], [5.97, 5.375, 7.343], [7.142, 5.053, 6.279], [8.267, 6.211, 9.776], [5.689, 0.572, 6.013], [8.088, 7.968, 6.877], [10.138, 7.206, 8.311], [10.399, 1.487, 10.782], [3.876, 5.428, 9.763], [6.8, 5.675, 10.099], [8.391, 1.663, 7.386], [3.636, 3.908, 10.034], [6.766, 9.087, 8.862], [2.854, 0.858, 6.059], [1.548, 0.157, 5.387], [4.211, 0.313, 5.343], [1.202, 0.97, 9.906], [9.784, 6.707, 9.834], [9.294, 8.815, 13.293], [5.971, 7.036, 10.476], [6.86, 1.999, 11.615], [2.139, 3.678, 10.59], [4.683, 4.481, 6.896], [10.244, 8.996, 12.016], [0.199, 3.076, 15.613], [5.998, 9.666, 14.304], [9.295, 2.032, 9.691], [3.076, 2.492, 6.134], [10.243, 5.472, 13.634], [0.229, 5.429, 10.257], [6.43, 4.784, 8.779], [9.878, 8.048, 10.72], [9.149, 4.119, 7.791], [6.144, 8.686, 10.369], [2.651, 0.53, 7.669], [6.026, 8.306, 17.985], [9.586, 7.378, 6.777], [9.504, 0.503, 5.352], [8.792, 3.213, 5.352], [6.974, 1.133, 5.162], [4.122, 7.882, 13.23], [6.045, 9.573, 6.507], [6.35, 3.359, 15.036], [5.433, 1.809, 7.05], [8.686, 4.574, 6.297], [9.984, 0.167, 11.625], [6.077, 3.342, 11.944], [0.83, 4.294, 11.298], [1.196, 0.878, 8.303], [3.224, 10.056, 14.289], [10.424, 8.464, 5.88], [8.266, 10.332, 20.049], [4.648, 6.135, 17.396], [1.626, 10.44, 19.7], [8.375, 4.814, 17.072], [9.893, 1.251, 21.936], [3.055, 1.318, 19.06], [4.667, 2.447, 20.07], [9.775, 4.999, 19.126], [6.641, 9.164, 16.273], [9.977, 3.005, 19.366], [0.299, 6.578, 18.607], [6.543, 9.608, 19.561], [6.393, 5.03, 23.324], [10.064, 4.23, 14.687], [4.644, 8.982, 23.689], [3.221, 3.224, 18.17], [4.644, 7.614, 22.219], [7.44, 3.014, 17.783], [2.888, 3.779, 21.739], [6.392, 6.497, 21.93], [9.896, 3.779, 21.742], [9.892, 5.028, 23.327], [2.89, 1.25, 21.933], [9.644, 8.209, 15.852], [4.64, 3.732, 23.689], [1.145, 8.978, 23.69], [2.816, 6.448, 15.628], [9.892, 6.498, 21.934], [6.847, 0.119, 17.726], [1.145, 3.731, 23.701], [1.142, 0.921, 23.751], [8.142, 0.925, 23.75], [7.508, 7.738, 19.965], [8.139, 6.176, 23.748], [6.4, 3.777, 21.741], [4.644, 0.923, 23.743], [4.379, 10.292, 19.505], [4.643, 2.364, 22.218], [6.4, 9.027, 21.736], [10.104, 9.844, 19.567], [1.142, 7.613, 22.216], [1.141, 6.175, 23.748], [8.143, 7.615, 22.216], [3.063, 4.35, 19.744], [4.532, 7.701, 20.158], [9.952, 3.383, 17.085], [8.155, 2.694, 20.187], [1.391, 2.72, 20.024], [9.893, 10.275, 23.322], [2.931, 8.838, 19.592], [1.995, 5.564, 18.626], [0.892, 9.189, 15.482], [2.894, 6.499, 21.934], [6.395, 10.278, 23.32], [9.895, 9.027, 21.735], [10.007, 8.58, 17.999], [6.424, 3.472, 19.485], [7.668, 7.551, 15.667], [1.142, 2.366, 22.225], [8.145, 2.368, 22.223], [2.892, 10.274, 23.32], [8.148, 3.733, 23.7], [9.962, 1.137, 18.541], [7.226, 5.237, 18.669], [2.892, 5.027, 23.325], [6.396, 1.249, 21.931], [9.78, 6.324, 16.872], [4.644, 6.175, 23.751], [8.146, 8.981, 23.692], [5.942, 6.665, 19.107], [2.892, 9.026, 21.734], [1.058, 7.848, 20.073], [2.803, 8.085, 17.753], [8.508, 9.916, 15.819], [1.834, 0.611, 15.536], [5.532, 1.051, 9.868], [1.808, 3.05, 15.612], [1.935, 7.936, 14.17], [7.275, 2.036, 15.096], [10.274, 1.548, 15.304], [4.934, 4.986, 19.812], [4.583, 8.377, 15.8], [8.453, 1.32, 16.827], [3.261, 7.501, 10.913], [7.248, 4.664, 15.491], [9.003, 5.672, 12.703], [7.905, 0.446, 13.292], [3.342, 4.36, 16.397], [7.299, 7.198, 13.206], [5.837, 3.646, 13.49]]}, "run_times": ["melt and quench of 2 cells with the learned potential PET-MAD, 64 runs (162 atoms): 1,963 to 6,374 s each on 4 vCPUs (AMD EPYC, Intel Xeon).", "r²SCAN relaxation, 128 runs (162 atoms): 132 to 959 s each on 16 vCPUs (AMD EPYC, Intel Xeon).", "HSE06 single point, 4 runs (162 atoms): 443 to 1,154 s each on 16 vCPUs (AMD EPYC, Intel Xeon)."]}